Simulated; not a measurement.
{"material": "amorphous Si₂N₂O", "defect": "N in place of O", "method": "These results are calculated by density functional theory, in the hybrid HSE06 unless a key names another functional. The film is modelled by 6 periodic cells, with no surface, which were chosen from 32 for a low energy, a wide gap and few dangling bonds. First the learned potential PET-MAD-S 1.6 quenched 1 from the melt at about 60 K/ps, with springs to keep hot anions from pairing; learned NEP potentials quenched 5 from the melt at about 4 K/ps and a chosen density, with springs against gas molecules, and the learned PET-MAD-S 1.6 annealed those. r²SCAN then aged each by keeping whichever of over 100 local disturbances lowered it, and r²SCAN+rVV10 relaxed it to zero stress. Plain r²SCAN then relaxed its atoms once more. Each site is a random O atom of a cell. The film only relaxes about the defect, and isn't melted or annealed with it, so an impurity that was there during growth may be bonded otherwise. Our plane-wave PAW DFT code relaxed each charge at fixed volume and spin, first in r²SCAN (500 eV) from distorted starts and from the neighbouring charges' structures, and then in HSE06 (450 eV) from the best of those, at the k-point (¼, ¼, ¼), with Γ too for the band edges. Spin–orbit coupling and zero-point motion are left out. Charged cells have Kumagai and Oba's correction, and vertical levels that of Gake et al., both in our own code, with the film's dielectric constants from perturbation theory in r²SCAN, at Γ in one to three of its cells.", "known_error": "In our tests, mostly on vacancies, H and main-group guests in oxides and nitrides, a site's thermodynamic level in HSE06 moved by 0.05 eV in VASP at the same structures (root mean square), by 0.2 in a cell four times as large, and by 0.2 with 60% more starts, which moved a mean of six sites by 0.1. Most hardly moved, and a few by 1 eV or more. Those starts moved HSE06's vertical levels by 0.4 eV, and formation energies in both HSE06 and r²SCAN by 0.2, apart from two sites in Si₃N₄. Where we compared them, HSE06's gaps of such cells lay from about 1.5 eV under measured ones (SiO₂ and AlN) to about 1 over (Nb₂O₅), so whether a level near an edge is in a real film's gap isn't settled.", "check_against_measurements": "We found no measured level of an identified defect in an amorphous nitride. In HSE06, eleven vertical levels in amorphous oxides were 0.9 eV from measured absorption, photoemission and detrapping energies (root mean square), which misses our bar of 0.6, though an absorption also has the attraction that these leave out. The error in a change was 1.2 eV, against 2.1 for predicting none. HSE06's thermodynamic levels in two silicate glasses failed against redox potentials in melts: under 80% of pairs were in order, and changes were worse than predicting none. A melt compensates each charge and these cells don't, and the errors follow the defect's charge, by about 1 eV for each unit.", "definitions": "A level is the Fermi level at which two relaxed charges are equal in energy, whatever barrier lies between them. A vertical level keeps the atoms of its first charge, and has no attraction between electron and hole. Each method's edges are its own highest filled and lowest empty levels of the same cell with nothing added. They can be tail states, and they and the film's own traps can lie on the miscoordinated atoms that a fast quench leaves. U is the level at which a charge gains an electron less that at which it loses one. It is given only at sites where every carrier is on or beside the defect, so its mean needn't be the difference of the mean levels. A carrier counts as spread if under about half of it lies in a sphere of 15 atoms' volume. So small a cell can't hold a shallow, hydrogen-like state. A state with no unpaired electron is spin-restricted. Each method has its own state of each charge, which is the lowest that it found, except that one with a spread carrier has to be 0.7 eV lower to count, and one with a carrier trapped elsewhere 0.5 eV. Charges that weren't tried can be lower, as the film itself can trap further carriers. A bond is any contact within 0.45 Å of the covalent radii's sum that no third atom bridges at over 80°. Formation energies have the Fermi level at the method's own valence edge, and exchange atoms with N₂ molecules and O₂ molecules. They leave out what the glass itself gained, where undoing the defect shows a gain. An atom's spin or share is that in its Voronoi cell.", "charges_tried": ["+1", "0", "−1"], "site": "6 of 6", "place_angstrom": [4.33, 0.14, 7.2], "bonds_of_the_O_that_was_there_in_r2scan": "Si at 1.61, Si at 1.62 Å", "the_host_cells_atoms_by_number_of_bonds_in_r2scan": {"N": {"3": 44}, "O": {"2": 20, "3": 2}, "Si": {"4": 42, "5": 2}}, "structure_before_relaxing_made_from_the_r2scan_host": {"lattice_angstrom": [[10.602, 0.083, -0.054], [0.084, 11.062, -0.032], [-0.054, -0.032, 10.816]], "positions_angstrom": {"N1": [1.18, 4.73, 6.43], "N2": [1.58, 5.72, 3.87], "N3": [7.95, 3.45, 2.6], "N4": [6.39, 2.63, 0.89], "N5": [0.71, 10.54, 4.69], "N6": [7.68, 6.04, 6.36], "N7": [5.09, 1.87, 3.32], "N8": [0.5, 0.35, 10.41], "N9": [1.75, 10.67, 7.6], "N10": [3.73, 3.99, 5.15], "N11": [10.57, 3.55, 3.62], "N12": [10.17, 7.51, 6.52], "N13": [0.47, 1.92, 6.33], "N14": [1.13, 6.64, 10.46], "N15": [5.77, 1.3, 9.47], "N16": [9.42, 2.08, 1.14], "N17": [5.32, 9.5, 9.59], "N18": [10.58, 5.58, 1.64], "N19": [3.13, 9.51, 5.32], "N20": [6.38, 7.42, 2.72], "N21": [7.07, 0.59, 7.64], "N22": [2.62, 10.17, 10.61], "N23": [6.09, 7.38, 8.45], "N24": [8.04, 8.15, 4.47], "N25": [5.72, 9.97, 3.44], "N26": [0.22, 8.9, 9.09], "N27": [7.38, 8.5, 0.16], "N28": [8.34, 10.9, 10.56], "N29": [8.08, 9.09, 7.98], "N30": [3.73, 8.57, 7.42], "N31": [8.54, 4.3, 10.58], "N32": [3.04, 10.73, 2.77], "N33": [9.77, 10.49, 6.89], "N34": [2.86, 6.34, 1.61], "N35": [1.71, 4.02, 0.22], "N36": [4.87, 0.29, 1.04], "N37": [4.46, 8.61, 1.33], "N38": [9.27, 6.07, 4.09], "N39": [8.59, 10.11, 2.65], "N40": [3.58, 7.42, 9.87], "N41": [3.68, 2.65, 10.72], "N42": [8.71, 1.93, 9.42], "N43": [9.44, 1.37, 3.97], "N44": [8.12, 6.32, 1.61], "O45": [0.46, 10.69, 2.09], "O46": [4.87, 2.58, 7.28], "O47": [5.35, 7.4, 5.78], "O48": [2.03, 2.79, 8.4], "O49": [5.41, 4.29, 3.02], "O50": [7.57, 10.56, 5.29], "O51": [3.0, 5.02, 9.05], "O52": [5.16, 5.25, 7.16], "O53": [7.67, 3.92, 7.96], "O54": [6.46, 3.69, 5.6], "O55": [5.51, 6.3, 0.45], "O56": [1.63, 7.01, 8.02], "O57": [2.65, 6.65, 5.86], "O58": [9.03, 3.58, 5.77], "O59": [1.61, 8.43, 3.27], "O60": [1.81, 1.58, 1.53], "O61": [2.93, 3.52, 2.62], "O62": [3.9, 7.56, 3.81], "O63": [10.26, 3.92, 8.35], "O64": [10.0, 8.79, 0.72], "O65": [9.3, 6.73, 10.06], "Si66": [0.99, 6.46, 6.71], "Si67": [0.83, 3.27, 7.41], "Si68": [1.46, 5.56, 0.87], "Si69": [4.6, 0.22, 2.77], "Si70": [0.49, 0.11, 6.39], "Si71": [4.19, 3.35, 3.59], "Si72": [10.58, 5.25, 3.33], "Si73": [7.97, 6.9, 3.22], "Si74": [5.02, 3.87, 6.34], "Si75": [5.09, 8.48, 2.91], "Si76": [1.33, 10.3, 9.33], "Si77": [4.08, 7.1, 0.64], "Si78": [2.56, 2.9, 1.18], "Si79": [10.09, 2.6, 5.0], "Si80": [8.82, 3.58, 9.04], "Si81": [7.42, 0.81, 9.34], "Si82": [8.55, 9.61, 0.88], "Si83": [2.66, 3.58, 9.68], "Si84": [7.76, 4.31, 6.38], "Si85": [2.15, 9.88, 3.95], "Si86": [10.47, 7.86, 10.28], "Si87": [4.6, 8.18, 8.77], "Si88": [8.03, 3.11, 0.84], "Si89": [3.24, 10.12, 6.94], "Si90": [9.8, 8.94, 7.67], "Si91": [5.43, 1.14, 7.81], "Si92": [4.38, 9.95, 0.17], "Si93": [2.38, 5.04, 5.22], "Si94": [8.05, 10.49, 6.83], "Si95": [1.72, 11.09, 1.07], "Si96": [9.41, 2.57, 2.75], "Si97": [3.81, 7.97, 5.78], "Si98": [6.9, 8.67, 9.28], "Si99": [6.31, 2.99, 2.57], "Si100": [2.34, 6.48, 9.31], "Si101": [8.84, 7.02, 5.48], "Si102": [10.1, 10.91, 3.35], "Si103": [6.14, 6.57, 6.96], "Si104": [2.43, 7.05, 3.11], "Si105": [5.16, 1.74, 0.12], "Si106": [7.42, 9.69, 3.92], "Si107": [9.22, 5.72, 0.52], "Si108": [6.75, 7.16, 1.07], "Si109": [9.57, 1.02, 10.62], "N110": [4.33, 0.14, 7.2]}}, "gap_in_hse06_ev": 4.62, "gap_in_r2scan_ev": 3.67, "levels": [{"charges": "+1/0", "above_valence_edge_in_hse06_ev": 1.01, "below_conduction_edge_in_hse06_ev": 3.61, "above_valence_edge_in_r2scan_ev": 0.45, "notes_on_hse06": ["Here a carrier lies mainly on the film's atoms beyond the defect's first neighbours at charge +1, in a trap that the film has anyway or that the defect made."]}, {"charges": "0/−1", "above_valence_edge_in_hse06_ev": 1.61, "below_conduction_edge_in_hse06_ev": 3.01, "above_valence_edge_in_r2scan_ev": 1.02}], "vertical_levels": [{"from_charge": "0", "to_charge": "−1", "above_valence_edge_in_hse06_ev": 2.66, "below_conduction_edge_in_hse06_ev": 1.96}, {"from_charge": "−1", "to_charge": "0", "above_valence_edge_in_hse06_ev": 0.65, "below_conduction_edge_in_hse06_ev": 3.97}], "states_in_hse06": [{"charge": "+1", "unpaired_electrons": 2, "carriers": "some trapped elsewhere in the film", "lowest_of_the_charges_tried_at_fermi_levels": "below 1.01 eV", "formation_energy_in_hse06_ev": 4.11, "formation_energy_in_r2scan_ev": 4.53, "correction_included_in_hse06_ev": 0.23, "bonds_of_the_added_N": "Si at 1.67, Si at 1.68 Å", "atoms_with_most_spin": [{"atom": "N110", "spin": 0.83}, {"atom": "N32", "spin": 0.8, "from_the_added_atom_angstrom": 3.9, "bonds": "Si at 1.71, Si at 1.73 Å"}], "other_minima": [{"uncorrected_energy_over_this_in_hse06_ev": 0.93, "unpaired_electrons": 2}], "unpaired_electrons_tried_in_either_method": [0, 2], "starts": {"HSE06": 2, "r²SCAN": 12}, "largest_force_ev_per_angstrom": 0.02, "relaxed_positions_of_atoms_that_moved_over_0.15_angstrom": {"N7": [5.23, 1.91, 3.35], "N8": [0.41, 0.4, 10.24], "N19": [3.03, 9.37, 5.34], "N32": [3.28, 10.86, 3.3], "O60": [2.02, 1.41, 1.52], "Si69": [4.78, 0.28, 2.86], "Si95": [1.51, 11.16, 0.78]}}, {"charge": "0", "unpaired_electrons": 1, "carriers": "on or beside the defect", "lowest_of_the_charges_tried_at_fermi_levels": "above 1.01 eV and below 1.61 eV", "formation_energy_in_hse06_ev": 5.12, "formation_energy_in_r2scan_ev": 4.98, "bonds_of_the_added_N": "Si at 1.67, Si at 1.68 Å", "atoms_with_most_spin": [{"atom": "N110", "spin": 0.83}], "unpaired_electrons_tried_in_either_method": [1], "starts": {"HSE06": 1, "r²SCAN": 12}, "largest_force_ev_per_angstrom": 0.025}, {"charge": "−1", "unpaired_electrons": 0, "lowest_of_the_charges_tried_at_fermi_levels": "above 1.61 eV", "formation_energy_in_hse06_ev": 6.73, "formation_energy_in_r2scan_ev": 6.0, "correction_included_in_hse06_ev": 0.29, "bonds_of_the_added_N": "Si at 1.60, Si at 1.60 Å", "unpaired_electrons_tried_in_either_method": [0], "starts": {"HSE06": 1, "r²SCAN": 6}, "largest_force_ev_per_angstrom": 0.031, "relaxed_positions_of_atoms_that_moved_over_0.15_angstrom": {"O46": [4.95, 2.72, 7.45], "N110": [4.37, 0.22, 7.01]}}]}